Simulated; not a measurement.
{"formula": "ZrPt", "space_group": "Cmcm", "property": "Bader charges", "method": {"name": "r²SCAN, with Bader's analysis of the density", "program": "our DFT code", "known_error": "In our tests on over 100 crystals, our DFT code's and VASP's mean charges of an element differed by 0.01 e in the median, and by about 0.3 e at most, in perchlorates, where our DFT code's match a calculation with all the electrons."}, "notes": ["A Bader charge is not an oxidation state: in a salt it's usually smaller, and in an alloy it also counts how the atoms share the space.", "Our own script averages the atoms' charges, and gives any maximum of the density on a bond between two like atoms of a non-metal or metalloid to those atoms.", "Electrons between the atoms, as in an electride, count as an atom's unless the density has a maximum there.", "The values leave out spin–orbit coupling."], "values": {"mean_charges_e": {"Zr": 1.8, "Pt": -1.8}, "mean_basin_volumes_Å3": {"Zr": 13.4, "Pt": 24.9}}, "structure": {"cell": {"a": 3.441, "b": 10.397, "c": 4.28}, "sites": [["Zr", "4c", 0, 0.1411, 0.25], ["Pt", "4c", 0, 0.4077, 0.25]], "relaxed_in": "r²SCAN", "starting_structure": "a calculated one from the Materials Project"}, "ground_state": {"method": "r²SCAN", "program": "our DFT code", "energy_above_hull_meV_per_atom": 0, "magnetic_order": "none"}, "run_times": {"this_property": ["Our DFT code, r²SCAN single point with Bader charges (4 atoms, 3,000 k-points): 44 s on 4 vCPUs (AMD EPYC)."]}}